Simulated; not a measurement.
{"formula": "Sr3YIn4", "space_group": "P4/mmm", "property": "electric field gradients and quadrupole couplings", "method": {"name": "r²SCAN", "program": "dft", "known_error": "In our tests on 74 crystals, 83 quadrupole couplings of various elements lay typically 10% from the measured ones, and within 25% four times in five, though small ones can be far off."}, "notes": ["The gradients are for atoms at rest. Vzz is the tensor's principal value of largest size. A coupling is the size of eQVzz/h, for the isotope's tabulated quadrupole moment Q (Stone, IAEA, INDC(NDS)-0833, 2021). A site's number counts its element's sites in the structure's order.", "Spin–orbit coupling is left out, which can move the gradients at and beside In. In our tests it moved some heavy elements' by next to nothing, and Bi's in Bi₂Se₃ by over half."], "caution": "Some of these results are doubtful; see the notes after them.", "structure": {"cell": {"a": 3.959, "c": 16.062}, "sites": [["Sr", "1a", 0, 0, 0], ["Sr", "2g", 0, 0, 0.2601], ["Y", "1b", 0, 0, 0.5], ["In", "2h", 0.5, 0.5, 0.1293], ["In", "2h", 0.5, 0.5, 0.3949]], "relaxed_in": "r²SCAN", "starting_structure": "a calculated one from the Alexandria database"}, "values": {"sites": {"Sr1": {"Vzz_1e21_V_per_m2": -0.36, "asymmetry": 0.0, "isotope": "87Sr", "quadrupole_coupling_size_MHz": 2.66, "highest_NQR_line_MHz": 0.443}, "Sr2": {"Vzz_1e21_V_per_m2": -1.45, "asymmetry": 0.0, "isotope": "87Sr", "quadrupole_coupling_size_MHz": 10.7, "highest_NQR_line_MHz": 1.78}, "Y": {"Vzz_1e21_V_per_m2": 4.55, "asymmetry": 0.0}, "In1": {"Vzz_1e21_V_per_m2": -2.22, "asymmetry": 0.0, "Vzz_axis": "along c", "isotope": "115In", "quadrupole_coupling_size_MHz": 41.4, "highest_NQR_line_MHz": 6.9}, "In2": {"Vzz_1e21_V_per_m2": 1.75, "asymmetry": 0.0, "Vzz_axis": "along c (towards a neighbouring In)", "isotope": "115In", "quadrupole_coupling_size_MHz": 32.6, "highest_NQR_line_MHz": 5.44}}}, "ground_state": {"method": "r²SCAN", "program": "dft", "energy_above_hull_meV_per_atom": 22, "magnetic_order": "none"}, "notes_on_the_results": {"notes": ["At In1, a coarser mesh of k-points changes the gradient by 12%.", "By Löwdin's projections, In1's p orbital along the axis of Vzz holds 0.74 electrons, and the two across it 0.69 each on average; In2's p orbital along the axis of Vzz holds 0.72 electrons, and the two across it 0.77 each on average. These counts move charge from anions to cations, so they compare only between sites with like neighbours, and to about 0.03 electron. In our tests an imbalance of under 0.2 electron followed the gradient poorly.", "At Sr1, Sr2 and Y, a coarser mesh of k-points may change the gradient by up to a quarter, or by 0.04 × 10²¹ V/m² where it is small."]}, "run_times": {"this_property": ["r²SCAN single point with electric field gradients (8 atoms, 1,734 k-points): 13 s on 16 vCPUs (AMD EPYC).", "r²SCAN single point with electric field gradients (8 atoms, 768 k-points): 23 s on 4 vCPUs (AMD EPYC).", "r²SCAN single point (8 atoms, 324 k-points): 22 s on 4 vCPUs (AMD EPYC).", "Together these used 6.5 vCPU-minutes."]}}